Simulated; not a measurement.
{"formula": "La2GaN3", "space_group": "C2/c", "property": "effective masses", "method": {"name": "r²SCAN without spin–orbit coupling or phonons, as the bare bands' conductivity masses, averaged over each edge's carriers at 300 K", "program": "The DFT code and BoltzTraP2 26.3.1", "known_error": "In our tests against HSE06 with spin–orbit coupling, r²SCAN's mean masses were 8% off for the electrons of 12 semiconductors and 13% off for the holes of nine, which were mostly too light."}, "notes": ["A carrier's mass is the harmonic mean over directions.", "The distance to the next band is the least at one k-point, among the states within 0.1 eV of the edge.", "Coordinates of k are in the reciprocal axes of the conventional cell.", "The remaining notes are on the crystal's structure and ground state.", "The gap in r²SCAN is typically 20 to 30% too narrow, by our tests."], "values": {"electron_mass_mₑ": 1.2, "electron_masses_by_direction_mₑ": {"along b": 0.94, "at 19° from the normal to the bc plane": 1.1, "at 19° from c": 1.6}, "electron_density_of_states_mass_mₑ": 1.5, "effective_density_of_conduction_states_at_300_K_per_cm3": 4.5e+19, "conduction_bottom_at": "near k = (0.06, 1, −0.06)", "distance_to_the_next_conduction_band_eV": 0.0, "hole_mass_mₑ": 1.2, "hole_masses_by_direction_mₑ": {"at 31° from the normal to the ab plane": 0.58, "along b": 1.9, "at 31° from a": 3.1}, "hole_density_of_states_mass_mₑ": 1.9, "effective_density_of_valence_states_at_300_K_per_cm3": 6.4e+19, "valence_top_at": "Γ", "distance_to_the_next_valence_band_eV": 0.03}, "structure": {"cell": {"a": 5.714, "b": 10.932, "c": 11.993, "beta": 93.48}, "sites": [["La", "8f", 0.2391, 0.1053, 0.4252], ["La", "8f", 0.2395, 0.2068, 0.8491], ["Ga", "8f", 0.2308, 0.4985, 0.3372], ["N", "4e", 0, 0.5982, 0.25], ["N", "4e", 0, 0.9926, 0.25], ["N", "8f", 0.1741, 0.3229, 0.3703], ["N", "8f", 0.2176, 0.1005, 0.0286]], "relaxed_in": "r²SCAN", "starting_structure": "a calculated one from the Materials Project"}, "ground_state": {"method": "r²SCAN", "program": "dft", "energy_above_hull_meV_per_atom": 0, "magnetic_order": "none"}, "run_times": {"this_property": ["r²SCAN single point with band energies, 6 runs (24 atoms, 30 k-points): from 12 s (bands at 47 k-points) to 48 s (bands at 320 k-points) on 16 vCPUs (AMD EPYC), summing to 3.5 min.", "r²SCAN single point with band energies (24 atoms, 30 k-points, bands at 1 k-point): 12 s on 4 vCPUs (AMD EPYC).", "BoltzTraP2, band interpolation and Boltzmann transport (24 atoms, 10 bands, 599 irreducible k-points): 27 s on 4 vCPUs (AMD EPYC).", "Together these used 59 vCPU-minutes."]}}